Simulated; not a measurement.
{"formula": "UTiNb2O10", "space_group": "Fddd", "property": "relaxed structure and formation energy", "method": {"name": "r²SCAN", "program": "dft", "known_error": "On compounds of Pa to Cm in our tests, with or without rVV10, it missed over 50 measured formation enthalpies by 0.07 to 0.08 eV per atom and 147 volumes by 2.2% on average."}, "notes": ["A learned potential took the relaxation's first steps, and DFT finished it. No distortion of lower symmetry was looked for, except any that an order of spins or orbitals brings, so the crystal may be unstable against one.", "The values with spin–orbit coupling rest on a further run, with no atom moved. All the others leave it out. With Pa to Cm we haven't tested the coupling's effect on the formation energy against measurement, and it can differ much between functionals and between programs.", "The hull is built from a list of measured and predicted phases of these elements, in the same method. Most of those were relaxed by a learned potential and then loosely by DFT, which in a few left the potential's cell as it was.", "In our tests the cohesive energies of 22 transition metals missed by 0.4 eV per atom on average, and a compound carries its elements' errors in proportion.", "In our tests the cohesive energies of Th to Cm missed by up to 1 eV per atom.", "A label such as O1 counts that element's sites, in the structure's order.", "Our list of phases has no other structure of this formula, so none was compared.", "Uranium has no stable isotope, so this crystal is radioactive.", "Where empty 5f levels set the gap, that in r²SCAN can be far narrower than a hybrid functional's, and we haven't tested it against measurement.", "With spin–orbit coupling a gap in r²SCAN is usually too narrow, so it needn't be nearer the real one than the gap without."], "values": {"formation_energy_eV_per_atom": -3.096, "energy_above_hull_meV_per_atom": 0, "cohesive_energy_eV_per_atom": 6.77, "band_gap_eV": 2.51, "gap_is_direct": false, "least_direct_gap_eV": 2.55, "density_g_per_cm3": 5.5, "volume_Å3_per_atom": 13.63, "magnetic_order": "none", "formation_energy_with_spin_orbit_eV_per_atom": -3.101, "band_gap_with_spin_orbit_eV": 2.3, "least_direct_gap_with_spin_orbit_eV": 2.3, "dimensions_of_bonding": 3, "is_polar": false, "nearest_neighbours_Å": {"Nb–O": 1.78, "U–O": 1.78, "Ti–O": 1.92}, "neighbours": {"U": "8 O (2 at 1.78, 4 at 2.52 and 2 at 2.54 Å, the nearest two 180° apart) [distorted UO₈ hexagonal bipyramid]", "Ti": "6 O (4 at 1.92 and 2 at 1.97 Å) [TiO₆ octahedron, angles 82 to 98°]", "Nb": "5 O (1 at 1.78, 2 at 1.94 and 2 at 1.96 Å) [NbO₅ square pyramid]", "O1": "2 Nb at 1.96 Å (146° apart) and 1 U at 2.54 Å", "O2": "1 U at 1.78 Å", "O3": "1 Nb at 1.78 Å and 1 Ti at 1.97 Å (Nb–O–Ti 180°)", "O4": "1 Ti at 1.92 Å, 1 Nb at 1.94 Å (Ti–O–Nb 140°) and 1 U at 2.52 Å"}, "shortest_distances_of_other_pairs_Å": {"U–Ti": 3.62, "U–Nb": 3.64, "Ti–Nb": 3.64, "Nb–Nb": 3.74}, "lowest_mixture_of_other_formulas": [{"formula": "Nb2O5", "space_group": "C2/c", "share_of_atoms": 0.5, "formation_energy_eV_per_atom": -2.889, "structure_is_from": "the Materials Project"}, {"formula": "UTiO5", "space_group": "C2/c", "share_of_atoms": 0.5, "formation_energy_eV_per_atom": -3.289, "structure_is_by_analogy": true}], "energy_above_that_mixture_meV_per_atom": -7}, "measured": ["Measured: volume 13.14 Å³/atom (diffraction)."], "structure": {"origin_choice": 2, "cell": {"a": 7.239, "b": 12.479, "c": 16.902}, "sites": [["U", "8a", 0.125, 0.125, 0.125], ["Ti", "8b", 0.125, 0.125, 0.625], ["Nb", "16g", 0.125, 0.125, 0.4029], ["O", "16f", 0.125, 0.3289, 0.125], ["O", "16g", 0.125, 0.125, 0.0197], ["O", "16g", 0.125, 0.125, 0.5085], ["O", "32h", 0.0746, 0.2735, 0.8744]], "relaxed_in": "r²SCAN", "before_relaxation": {"source": "a calculated one from the Materials Project", "space_group": "Fddd", "origin_choice": 2, "cell": {"a": 7.304, "b": 12.607, "c": 17.286}, "sites": [["U", "8a", 0.125, 0.125, 0.125], ["Ti", "8b", 0.125, 0.125, 0.625], ["Nb", "16g", 0.125, 0.125, 0.4044], ["O", "16f", 0.125, 0.3284, 0.125], ["O", "16g", 0.125, 0.125, 0.0206], ["O", "16g", 0.125, 0.125, 0.5093], ["O", "32h", 0.0743, 0.2739, 0.8737]]}}, "notes_on_the_results": {"notes": ["Through its 8 O, U shares edges with 2 Ti and 4 Nb. Through its 6 O, Ti shares edges with 2 U, and corners with 6 Nb. Through its 5 O, Nb shares edges with 2 U, and corners with 3 Ti and 2 Nb (Nb–O–Nb 146°).", "The formation energy is relative to α-U, ω-Ti (lower in r²SCAN than its usual form), bcc Nb and O₂ molecules.", "The relaxed crystal is itself among the listed phases, one from the Materials Project, and the Materials Project or the COD lists a sample in its space group.", "No moments survive from a start with parallel spins.", "The band gap is indirect, from Γ to a point near k = (0.5, 0, 0). The least direct gap lies at Γ. Here k is in the reciprocal axes of the conventional cell."]}, "run_times": {"relaxation_and_ground_state": ["The learned potential PET-OMat, first guess at the structure, which DFT may not use (28 atoms): 9 s on 4 vCPUs (AMD EPYC).", "r²SCAN single point, 2 runs (28 atoms): 12 s (16 k-points) and 48 s (32 k-points, spin-polarised) on 4 vCPUs (Intel Xeon).", "r²SCAN single point (28 atoms, 5×5×5 k-mesh): 11 s on 16 vCPUs (Intel Xeon 6975P-C).", "r²SCAN relaxation (28 atoms, 32 k-points, 7 steps): 2.5 min on 4 vCPUs (Intel Xeon 6975P-C).", "r²SCAN single point with band energies (28 atoms, 32 k-points, bands at 54 k-points): 4 s on one H100 GPU.", "r²SCAN single point with band energies (28 atoms, 32 k-points, bands at 11 k-points): 24 s on 4 vCPUs (Intel Xeon 6975P-C).", "r²SCAN+SOC single point with band energies (28 atoms, 16 k-points, bands at 12 k-points): 2.9 min on 4 vCPUs (AMD EPYC 9R45).", "r²SCAN+SOC single point with band energies (28 atoms, 16 k-points, with a search for the band edges over many further k-points): 12 min on 16 vCPUs (Intel Xeon).", "Together these used 3.6 vCPU-hours and 4 s of an H100."]}}